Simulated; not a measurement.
{"formula": "BaMgGeSe4", "space_group": "P2_1/m", "property": "Bader charges", "method": {"name": "r²SCAN+rVV10, with Bader's analysis of the density", "program": "our DFT code", "known_error": "In our tests on over 100 crystals, our DFT code's and VASP's mean charges of an element differed by 0.01 e in the median, and by about 0.3 e at most, in perchlorates, where our DFT code's match a calculation with all the electrons."}, "notes": ["Sites are numbered by element in the order of the structure's list, and are given only where an element's atoms differ by 0.05 e or more.", "A Bader charge is not an oxidation state: in a salt it's usually smaller, and in an alloy it also counts how the atoms share the space.", "Our own script averages the atoms' charges, and gives any maximum of the density on a bond between two like atoms of a non-metal or metalloid to those atoms.", "The remaining notes are on the crystal's structure and ground state.", "The gap in r²SCAN+rVV10 is typically 20 to 30% too narrow, by our tests."], "structure": {"cell": {"a": 6.471, "b": 7.21, "c": 8.541, "beta": 105.18}, "sites": [["Ba", "2e", 0.227, 0.25, 0.0678], ["Mg", "2e", 0.2805, 0.25, 0.6219], ["Ge", "2e", 0.7981, 0.25, 0.6743], ["Se", "2e", 0.529, 0.25, 0.4316], ["Se", "2e", 0.6245, 0.25, 0.8869], ["Se", "4f", 0.039, -0.0003, 0.7205]], "relaxed_in": "r²SCAN+rVV10", "starting_structure": "a calculated one from the Alexandria database"}, "values": {"mean_charges_e": {"Ba": 1.49, "Mg": 1.67, "Ge": 1.04, "Se": -1.05}, "charges_of_unlike_sites_e": {"Se1": -1.03, "Se2": -1.12, "Se3": -1.02}, "mean_basin_volumes_Å3": {"Ba": 27.8, "Mg": 7.1, "Ge": 14.5, "Se": 35.7}}, "ground_state": {"method": "r²SCAN+rVV10", "program": "our DFT code", "energy_above_hull_meV_per_atom": 94, "magnetic_order": "none"}, "run_times": {"this_property": ["Our DFT code, r²SCAN+rVV10 single point with Bader charges (14 atoms, 120 k-points): 17 s on 16 vCPUs (AMD EPYC)."]}}